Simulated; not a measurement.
{"formula": "Na3MnRh3S8", "space_group": "R-3m", "property": "orbital make-up of the electronic states", "method": {"name": "r²SCAN, with Löwdin's projections of the states", "program": "our DFT code", "known_error": "In our tests on 61 crystals, our DFT code and VASP agreed within 0.05 eV on a centre and 1 point on a share nine times in ten, but another choice of orbitals often changes a share by 10 to 60% of itself, and typically moves a centre by 0.1 eV, or by 0.3 for an early metal's d and 0.7 for a metal's p."}, "notes": ["Our DFT code projects the states on free atoms' orbitals, made orthogonal by Löwdin's method, and our own script averages over energy, so counts and shares are approximate.", "A shell's centre is the mean energy of the middle 80% of its filled states, over all its element's atoms, and its marks are the means around their 10% and 90% points. Its count includes its share of the bonds, so a formally empty shell has one too.", "Energies are from the valence-band top, and states are counted down to −12 eV, or −17 for S 3p. A shell may have gaps between its marks, so its centre is a mean and needn't be a level. Weight in a distant band can pull a mark far out, and the centre too.", "The shares of the highest filled and the lowest empty state are means over any states that are degenerate with them. Those within 0.3 eV can differ, since a flatter band nearby can outweigh that state.", "The rest of the states lies in shells that aren't named, such as most elements' outer s, or in no orbital, as between the atoms. Most metals' empty p shells aren't projected on, so their neighbours' counts and shares take in part of that weight.", "The remaining notes are on the crystal's structure and ground state.", "r²SCAN can choose the wrong magnetic order, or give one to a crystal that really has none."], "caution": "The crystal's structure or ground state is in some doubt; see the notes after the results.", "values": {"filled_shells": {"Mn 3d": {"electrons_per_atom": 5.2, "centre_eV": -3.37, "lower_mark_eV": -5.0, "upper_mark_eV": -1.7}, "Rh 4d": {"electrons_per_atom": 7.8, "centre_eV": -2.41, "lower_mark_eV": -5.0, "upper_mark_eV": -0.4}, "S 3p": {"electrons_per_atom": 4.6, "centre_eV": -3.18, "lower_mark_eV": -5.3, "upper_mark_eV": -0.7}}, "shares_within_0.3_eV_of_the_valence_band_top_percent": {"S 3p": 50, "Rh 4d": 47, "Mn 3d": 1, "the rest": 3}, "shares_within_0.3_eV_of_the_conduction_band_bottom_percent": {"S 3p": 55, "Mn 3d": 33, "Rh 4d": 5, "the rest": 6}, "shares_of_the_highest_filled_state_percent": {"Rh 4d": 55, "S 3p": 43, "the rest": 2}, "shares_of_the_lowest_empty_state_percent": {"S 3p": 50, "Mn 3d": 36, "Rh 4d": 6, "the rest": 9}}, "structure": {"cell": {"a": 7.082, "c": 19.375}, "sites": [["Na", "9d", 0.5, 0, 0.5], ["Mn", "3a", 0, 0, 0], ["Rh", "9e", 0.5, 0, 0], ["S", "6c", 0, 0, 0.2702], ["S", "18h", 0.1656, 0.8344, 0.0638]], "relaxed_in": "r²SCAN", "starting_structure": "a calculated one from the Alexandria database"}, "ground_state": {"method": "r²SCAN", "program": "our DFT code", "energy_above_hull_meV_per_atom": 13, "magnetic_order": "antiferromagnetic"}, "notes_on_the_results": {"notes": ["The remaining notes are on the crystal's structure and ground state.", "A non-collinear magnetic order, of which none was calculated, is likely to be lower.", "Without a U, the gap in r²SCAN of a compound with moments on an open d shell can be several times too narrow."]}, "run_times": {"this_property": ["Our DFT code, r²SCAN single point with density of states (30 atoms, 48 k-points, 384-point k-mesh for the density of states, spin-polarised): 1.8 min on 16 vCPUs (Intel Xeon)."]}}